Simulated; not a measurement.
{"formula": "Ra2SrN2", "space_group": "P-3m1", "property": "electric field gradients and quadrupole couplings", "method": {"name": "r²SCAN+rVV10", "program": "dft", "known_error": "In our tests on 74 crystals, 83 quadrupole couplings of various elements lay typically 10% from the measured ones, and within 25% four times in five, though small ones can be far off."}, "notes": ["The gradients are for atoms at rest. Vzz is the tensor's principal value of largest size. A coupling is the size of eQVzz/h, for the isotope's tabulated quadrupole moment Q (Stone, IAEA, INDC(NDS)-0833, 2021).", "We haven't compared a gradient at Ra with measurement, so the known error doesn't cover it.", "The values leave out spin–orbit coupling.", "The remaining notes are on the crystal's structure and ground state.", "Nearly all the compounds of Ra from which the hull is built are copies of like elements' compounds, so a missing competing phase is likelier than usual."], "caution": "Some of these results are doubtful; see the notes after them.", "structure": {"cell": {"a": 3.909, "c": 10.143}, "sites": [["Ra", "2d", "1/3", "2/3", 0.299], ["Sr", "1a", 0, 0, 0], ["N", "2d", "1/3", "2/3", 0.8354]], "relaxed_in": "r²SCAN+rVV10", "starting_structure": "a guess, made by putting other elements into another crystal's structure, with its cell estimated from like compounds, by learned potentials and a fit to DFT's volumes"}, "values": {"sites": {"Ra": {"Vzz_1e21_V_per_m2": 19.6, "asymmetry": 0.0}, "Sr": {"Vzz_1e21_V_per_m2": 0.07, "asymmetry": 0.0, "isotope": "87Sr", "quadrupole_coupling_size_MHz": 0.55, "highest_NQR_line_MHz": 0.092}, "N": {"Vzz_1e21_V_per_m2": -0.71, "asymmetry": 0.0, "Vzz_axis": "along c", "isotope": "14N", "quadrupole_coupling_size_MHz": 0.351, "highest_NQR_line_MHz": 0.264}}}, "ground_state": {"method": "r²SCAN+rVV10", "program": "dft", "energy_above_hull_meV_per_atom": 17, "magnetic_order": "none"}, "notes_on_the_results": {"notes": ["By Löwdin's projections, N's p orbital along the axis of Vzz holds 1.41 electrons, and the two across it 1.35 each on average. These counts move charge from anions to cations, so they compare only between sites with like neighbours, and to about 0.03 electron. In our tests an imbalance of under 0.2 electron followed the gradient poorly.", "At Ra and Sr, a coarser mesh of k-points may change the gradient by up to a quarter, or by 0.04 × 10²¹ V/m² where it is small.", "The remaining notes are on the crystal's structure and ground state.", "The ground state's bands, in r²SCAN+rVV10, touch or overlap only slightly, and that functional can close a real gap.", "Spin–orbit coupling takes the ground state's density of states at the Fermi level from 0.06 to 0.00 per eV per atom."]}, "run_times": {"this_property": ["r²SCAN+rVV10 single point with electric field gradients, 2 runs (5 atoms): 9 s (1,792 k-points) and 13 s (3,087 k-points) on 16 vCPUs (Intel Xeon).", "r²SCAN+rVV10 single point (5 atoms, 845 k-points): 39 s on 4 vCPUs (Intel Xeon).", "Together these used 8.5 vCPU-minutes."]}}